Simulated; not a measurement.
{"formula": "Sc3NiIr2Sn3", "space_group": "P-62m", "property": "electric field gradients and quadrupole couplings", "method": {"name": "r²SCAN", "program": "our DFT code", "known_error": "These runs use's own PAW data, which differ from the ground state's."}, "notes": ["The gradients are for atoms at rest. Vzz is the tensor's principal value of largest size. A coupling is the size of eQVzz/h, for the isotope's tabulated quadrupole moment Q (Stone, IAEA, INDC(NDS)-0833, 2021).", "Spin–orbit coupling is left out, which can move the gradients at and beside Ir and Sn. In our tests it moved some heavy elements' by next to nothing, and Bi's in Bi₂Se₃ by over half."], "caution": "Some of these results are doubtful; see the notes after them.", "structure": {"cell": {"a": 7.507, "c": 3.34}, "sites": [["Sc", "3f", 0.3962, 0, 0], ["Ni", "1a", 0, 0, 0], ["Ir", "2d", "1/3", "2/3", 0.5], ["Sn", "3g", 0.733, 0, 0.5]], "relaxed_in": "r²SCAN", "starting_structure": "a calculated one from the Open Quantum Materials Database"}, "values": {"sites": {"Sc": {"Vzz_1e21_V_per_m2": 3.64, "asymmetry": 0.5, "isotope": "45Sc", "quadrupole_coupling_size_MHz": 19.4, "highest_NQR_line_MHz": 4.04}, "Ni": {"Vzz_1e21_V_per_m2": 4.57, "asymmetry": 0.0, "isotope": "61Ni", "quadrupole_coupling_size_MHz": 17.9, "highest_NQR_line_MHz": 8.96}, "Ir": {"Vzz_1e21_V_per_m2": 34.5, "asymmetry": 0.0, "Vzz_axis": "along c", "isotope": "191Ir", "quadrupole_coupling_size_MHz": 680, "highest_NQR_line_MHz": 340}, "Sn": {"Vzz_1e21_V_per_m2": 12.2, "asymmetry": 0.67}}}, "ground_state": {"method": "r²SCAN", "program": "our DFT code", "energy_above_hull_meV_per_atom": 0, "magnetic_order": "none"}, "notes_on_the_results": {"notes": ["By Löwdin's projections in our DFT code, Ir's d orbitals hold 8.17 electrons, and dxy + dx²−y² − (dxz + dyz)/2 − dz² is +0.11, with z along the axis of Vzz. These counts move charge from anions to cations, so they compare only between sites with like neighbours, and to about 0.03 electron. A positive imbalance makes Vzz more positive, but uneven p orbitals, which aren't counted, often outweigh it.", "The gradient at Ir is less sure than the known error says.", "The gradient at Ni is less sure than the known error says. In our repeats of gradients over 0.3 × 10²¹ V/m² that passed our other checks, our DFT code's and VASP's sizes differed by over a quarter at 17 of 48 sites of Ni, against 4% of the sites of most other elements.", "At Sc, Ni and Sn, a coarser mesh of k-points may change the gradient by up to a quarter, or by 0.04 × 10²¹ V/m² where it is small."]}, "run_times": {"this_property": ["Our DFT code, r²SCAN single point with electric field gradients (9 atoms, 2,904 k-points): 2.5 min on 4 vCPUs (Intel Xeon).", "Our DFT code, r²SCAN single point with electric field gradients on a coarser k-mesh as a check (9 atoms, 1,539 k-points): 51 s on 4 vCPUs (Intel Xeon).", "Our DFT code, r²SCAN single point (9 atoms, 735 k-points): 36 s on 4 vCPUs (AMD EPYC).", "Together these used 16 vCPU-minutes."]}}